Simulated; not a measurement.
{"series": "Ions by the loss of H from MH2(tBu), in the gas", "what_changes": "the central atom, M", "about": "These values are gathered from the members' own records, and the series may have further members that aren't given here. A pair of members is compared in the methods that have both. The methods disagree on it if two put it in opposite orders, each by more than any stated margin, and it's otherwise too close to tell if one is within that margin. Signs are counted likewise. A percentage is null where the mean size is within the margin. Agreement between methods doesn't show that they're right.", "quantities": [{"quantity": "the threshold at 0 K of dissociative attachment, with the electron on what is lost, in eV", "methods_and_checks": ["A threshold is the least energy that an electron has to bring for the parts at rest, with no barrier or resonance calculated, and a negative one means that the step gives out energy. Single points in PySCF, in a triple-zeta basis with diffuse functions (quadruple zeta for CCSD(T)), on ωB97X-D3(BJ) structures, with a shared spin–orbit shift and, unless the value is vertical, zero-point energy. A member may never have been made. Each ion has the lowest form that any start reached. Other isomers weren't searched for, and may lie lower. Thresholds of attachment aren't checked against measurements."], "members": [{"member": "e⁻ + BH2(tBu) → BH(tBu) + H⁻", "ωB97M-V": 3.74, "PBE0-D3(BJ)": 3.69, "r²SCAN-D4": 3.57, "B2GP-PLYP-D3(BJ)": 3.87, "CCSD(T)": 3.73}, {"member": "e⁻ + AlH2(tBu) → AlH(tBu) + H⁻", "ωB97M-V": 2.85, "PBE0-D3(BJ)": 2.76, "r²SCAN-D4": 2.7, "B2GP-PLYP-D3(BJ)": 2.97, "CCSD(T)": 2.85}, {"member": "e⁻ + InH2(tBu) → InH(tBu) + H⁻", "ωB97M-V": 2.22, "PBE0-D3(BJ)": 2.22, "r²SCAN-D4": 2.12, "B2GP-PLYP-D3(BJ)": 2.33, "CCSD(T)": 2.23}, {"member": "e⁻ + SiH2(tBu) → SiH(tBu) + H⁻", "ωB97M-V": 1.99, "PBE0-D3(BJ)": 2.33, "r²SCAN-D4": 2.4, "B2GP-PLYP-D3(BJ)": 2.41, "CCSD(T)": 2.18}, {"member": "e⁻ + GeH2(tBu) → GeH(tBu) + H⁻", "ωB97M-V": 1.6, "PBE0-D3(BJ)": 1.85, "r²SCAN-D4": 1.9, "B2GP-PLYP-D3(BJ)": 1.87, "CCSD(T)": 1.7}, {"member": "e⁻ + SnH2(tBu) → SnH(tBu) + H⁻", "ωB97M-V": 1.3, "PBE0-D3(BJ)": 1.46, "r²SCAN-D4": 1.5, "B2GP-PLYP-D3(BJ)": 1.43, "CCSD(T)": 1.31}, {"member": "e⁻ + PH2(tBu) → PH(tBu) + H⁻", "ωB97M-V": 2.72, "PBE0-D3(BJ)": 2.73, "r²SCAN-D4": 2.63, "B2GP-PLYP-D3(BJ)": 2.85, "CCSD(T)": 2.73}, {"member": "e⁻ + AsH2(tBu) → AsH(tBu) + H⁻", "ωB97M-V": 2.33, "PBE0-D3(BJ)": 2.43, "r²SCAN-D4": 2.35, "B2GP-PLYP-D3(BJ)": 2.52, "CCSD(T)": 2.39}, {"member": "e⁻ + SbH2(tBu) → SbH(tBu) + H⁻", "ωB97M-V": 2.04, "PBE0-D3(BJ)": 2.14, "r²SCAN-D4": 2.06, "B2GP-PLYP-D3(BJ)": 2.22, "CCSD(T)": 2.08}], "agreement": {"margin": 0.05, "all methods": {"on_each_member's_sign": {"agree": 9, "disagree": 0}, "on_each_pair's_order": {"agree": 32, "disagree": 1, "too_close_to_tell": 3}}, "PBE0-D3(BJ) against ωB97M-V": {"on_each_member's_sign": {"agree": 9, "disagree": 0}, "on_each_pair's_order": {"agree": 33, "disagree": 1, "too_close_to_tell": 2}, "mean_difference": 0.0911, "mean_absolute_difference_as_percent_of_the_mean_size": 5.3, "mean_absolute_difference_in_changes_between_members_as_percent_of_their_mean_size": 19.9}, "r²SCAN-D4 against ωB97M-V": {"on_each_member's_sign": {"agree": 9, "disagree": 0}, "on_each_pair's_order": {"agree": 33, "disagree": 1, "too_close_to_tell": 2}, "mean_difference": 0.0489, "mean_absolute_difference_as_percent_of_the_mean_size": 7.0, "mean_absolute_difference_in_changes_between_members_as_percent_of_their_mean_size": 28.7}, "B2GP-PLYP-D3(BJ) against ωB97M-V": {"on_each_member's_sign": {"agree": 9, "disagree": 0}, "on_each_pair's_order": {"agree": 34, "disagree": 1, "too_close_to_tell": 1}, "mean_difference": 0.187, "mean_absolute_difference_as_percent_of_the_mean_size": 8.1, "mean_absolute_difference_in_changes_between_members_as_percent_of_their_mean_size": 12.2}, "CCSD(T) against ωB97M-V": {"on_each_member's_sign": {"agree": 9, "disagree": 0}, "on_each_pair's_order": {"agree": 34, "disagree": 0, "too_close_to_tell": 2}, "mean_difference": 0.0456, "mean_absolute_difference_as_percent_of_the_mean_size": 2.1, "mean_absolute_difference_in_changes_between_members_as_percent_of_their_mean_size": 8.1}}}, {"quantity": "the threshold at 0 K of dissociative ionisation, in eV", "methods_and_checks": ["A threshold is the least energy that an electron has to bring for the parts at rest, with no barrier or resonance calculated, and a negative one means that the step gives out energy. Single points in PySCF, in a triple-zeta basis with diffuse functions (quadruple zeta for CCSD(T)), on ωB97X-D3(BJ) structures, with a shared spin–orbit shift and, unless the value is vertical, zero-point energy. A member may never have been made. Each ion has the lowest form that any start reached. Other isomers weren't searched for, and may lie lower. The check that follows covers only the members that are marked as within it. On 16 measured thresholds of dissociative ionisation (of halomethanes, three hydrides and three carbonyls), ωB97M-V is off by a mean of 0.25 eV (2.1%), which passes the limit of 3% that was set beforehand, as do its trends."], "members": [{"member": "e⁻ + BH2(tBu) → BH(tBu)⁺ (rearranged) + H + 2 e⁻", "note": "BH(tBu)⁺ has 1 stretched or broken C–C bond (2.72 Å) and 1 new B–C contact at a bonding distance (1.55 Å). So this value isn't comparable with an intact ion's."}, {"member": "e⁻ + AlH2(tBu) → AlH(tBu)⁺ + H + 2 e⁻", "ωB97M-V": 9.88, "PBE0-D3(BJ)": 9.79, "r²SCAN-D4": 9.91, "B2GP-PLYP-D3(BJ)": 9.82, "CCSD(T)": 9.97}, {"member": "e⁻ + InH2(tBu) → InH(tBu)⁺ + H + 2 e⁻", "ωB97M-V": 8.98, "PBE0-D3(BJ)": 8.79, "r²SCAN-D4": 8.88, "B2GP-PLYP-D3(BJ)": 8.8, "CCSD(T)": 8.96}, {"member": "e⁻ + SiH2(tBu) → SiH(tBu)⁺ + H + 2 e⁻", "ωB97M-V": 10.55, "PBE0-D3(BJ)": 10.51, "r²SCAN-D4": 10.59, "B2GP-PLYP-D3(BJ)": 10.6, "CCSD(T)": 10.76}, {"member": "e⁻ + GeH2(tBu) → GeH(tBu)⁺ + H + 2 e⁻", "ωB97M-V": 10.11, "PBE0-D3(BJ)": 10.04, "r²SCAN-D4": 10.15, "B2GP-PLYP-D3(BJ)": 10.11, "CCSD(T)": 10.32}, {"member": "e⁻ + SnH2(tBu) → SnH(tBu)⁺ + H + 2 e⁻", "ωB97M-V": 9.45, "PBE0-D3(BJ)": 9.29, "r²SCAN-D4": 9.36, "B2GP-PLYP-D3(BJ)": 9.32, "CCSD(T)": 9.56}, {"member": "e⁻ + PH2(tBu) → PH(tBu)⁺ (rearranged) + H + 2 e⁻", "note": "PH(tBu)⁺ has 1 stretched or broken C–C bond (3.06 Å) and 1 new P–C contact at a bonding distance (1.79 Å). So this value isn't comparable with an intact ion's.", "ωB97M-V": 10.16, "PBE0-D3(BJ)": 9.97, "r²SCAN-D4": 9.92, "B2GP-PLYP-D3(BJ)": 10.01, "CCSD(T)": 10.21}, {"member": "e⁻ + AsH2(tBu) → AsH(tBu)⁺ (rearranged) + H + 2 e⁻", "note": "AsH(tBu)⁺ has 1 new As–C contact at a bonding distance (2.23 Å). So this value isn't comparable with an intact ion's.", "ωB97M-V": 10.73, "PBE0-D3(BJ)": 10.63, "r²SCAN-D4": 10.74, "B2GP-PLYP-D3(BJ)": 10.72, "CCSD(T)": 10.87}, {"member": "e⁻ + SbH2(tBu) → SbH(tBu)⁺ (rearranged) + H + 2 e⁻", "note": "SbH(tBu)⁺ has 1 new Sb–C contact at a bonding distance (2.46 Å). So this value isn't comparable with an intact ion's.", "ωB97M-V": 10.33, "PBE0-D3(BJ)": 10.21, "r²SCAN-D4": 10.3, "B2GP-PLYP-D3(BJ)": 10.26, "CCSD(T)": 10.38}]}, {"quantity": "the threshold at 0 K of dissociative attachment, with the electron on what remains, in eV", "methods_and_checks": ["A threshold is the least energy that an electron has to bring for the parts at rest, with no barrier or resonance calculated, and a negative one means that the step gives out energy. Single points in PySCF, in a triple-zeta basis with diffuse functions (quadruple zeta for CCSD(T)), on ωB97X-D3(BJ) structures, with a shared spin–orbit shift and, unless the value is vertical, zero-point energy. A member may never have been made. Each ion has the lowest form that any start reached. Other isomers weren't searched for, and may lie lower. Thresholds of attachment aren't checked against measurements."], "members": [{"member": "e⁻ + BH2(tBu) → BH(tBu)⁻ + H", "note": "The methods disagree on the spin of BH(tBu)⁻: the triplet is lower in PBE0-D3(BJ) and r²SCAN-D4, by up to 0.21 eV. The relaxed BH(tBu)⁻ is taken as the singlet in every method.", "ωB97M-V": 4.21, "PBE0-D3(BJ)": 4.2, "r²SCAN-D4": 4.19, "B2GP-PLYP-D3(BJ)": 4.27, "CCSD(T)": 4.13}, {"member": "e⁻ + AlH2(tBu) → AlH(tBu)⁻ + H", "ωB97M-V": 2.45, "PBE0-D3(BJ)": 2.33, "r²SCAN-D4": 2.41, "B2GP-PLYP-D3(BJ)": 2.46, "CCSD(T)": 2.37}, {"member": "e⁻ + InH2(tBu) → InH(tBu)⁻ + H", "ωB97M-V": 1.58, "PBE0-D3(BJ)": 1.48, "r²SCAN-D4": 1.47, "B2GP-PLYP-D3(BJ)": 1.47, "CCSD(T)": 1.48}, {"member": "e⁻ + SiH2(tBu) → SiH(tBu)⁻ + H", "ωB97M-V": 1.96, "PBE0-D3(BJ)": 1.94, "r²SCAN-D4": 1.96, "B2GP-PLYP-D3(BJ)": 2.02, "CCSD(T)": 1.94}, {"member": "e⁻ + GeH2(tBu) → GeH(tBu)⁻ + H", "ωB97M-V": 1.45, "PBE0-D3(BJ)": 1.41, "r²SCAN-D4": 1.41, "B2GP-PLYP-D3(BJ)": 1.45, "CCSD(T)": 1.44}, {"member": "e⁻ + SnH2(tBu) → SnH(tBu)⁻ + H", "ωB97M-V": 0.98, "PBE0-D3(BJ)": 0.9, "r²SCAN-D4": 0.9, "B2GP-PLYP-D3(BJ)": 0.88, "CCSD(T)": 0.9}, {"member": "e⁻ + PH2(tBu) → PH(tBu)⁻ + H", "ωB97M-V": 2.38, "PBE0-D3(BJ)": 2.35, "r²SCAN-D4": 2.33, "B2GP-PLYP-D3(BJ)": 2.37, "CCSD(T)": 2.33}, {"member": "e⁻ + AsH2(tBu) → AsH(tBu)⁻ + H", "ωB97M-V": 2.01, "PBE0-D3(BJ)": 2.0, "r²SCAN-D4": 2.0, "B2GP-PLYP-D3(BJ)": 2.0, "CCSD(T)": 1.97}, {"member": "e⁻ + SbH2(tBu) → SbH(tBu)⁻ + H", "ωB97M-V": 1.58, "PBE0-D3(BJ)": 1.56, "r²SCAN-D4": 1.58, "B2GP-PLYP-D3(BJ)": 1.57, "CCSD(T)": 1.53}], "agreement": {"margin": 0.05, "all methods": {"on_each_member's_sign": {"agree": 9, "disagree": 0}, "on_each_pair's_order": {"agree": 32, "disagree": 0, "too_close_to_tell": 4}}, "PBE0-D3(BJ) against ωB97M-V": {"on_each_member's_sign": {"agree": 9, "disagree": 0}, "on_each_pair's_order": {"agree": 33, "disagree": 0, "too_close_to_tell": 3}, "mean_difference": -0.0478, "mean_absolute_difference_as_percent_of_the_mean_size": 2.3, "mean_absolute_difference_in_changes_between_members_as_percent_of_their_mean_size": 4.7}, "r²SCAN-D4 against ωB97M-V": {"on_each_member's_sign": {"agree": 9, "disagree": 0}, "on_each_pair's_order": {"agree": 34, "disagree": 0, "too_close_to_tell": 2}, "mean_difference": -0.0389, "mean_absolute_difference_as_percent_of_the_mean_size": 1.9, "mean_absolute_difference_in_changes_between_members_as_percent_of_their_mean_size": 4.3}, "B2GP-PLYP-D3(BJ) against ωB97M-V": {"on_each_member's_sign": {"agree": 9, "disagree": 0}, "on_each_pair's_order": {"agree": 33, "disagree": 0, "too_close_to_tell": 3}, "mean_difference": -0.0122, "mean_absolute_difference_as_percent_of_the_mean_size": 2.0, "mean_absolute_difference_in_changes_between_members_as_percent_of_their_mean_size": 6.7}, "CCSD(T) against ωB97M-V": {"on_each_member's_sign": {"agree": 9, "disagree": 0}, "on_each_pair's_order": {"agree": 32, "disagree": 0, "too_close_to_tell": 4}, "mean_difference": -0.0567, "mean_absolute_difference_as_percent_of_the_mean_size": 2.7, "mean_absolute_difference_in_changes_between_members_as_percent_of_their_mean_size": 3.6}}}]}